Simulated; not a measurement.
{"formula": "Au2ZnAl2", "space_group": "Pmmn", "property": "Bader charges", "method": {"name": "r²SCAN, with Bader's analysis of the density", "program": "our DFT code", "known_error": "In our tests on over 100 crystals, our DFT code's and VASP's mean charges of an element differed by 0.01 e in the median, and by about 0.3 e at most, in perchlorates, where our DFT code's match a calculation with all the electrons."}, "notes": ["Sites are numbered by element in the order of the structure's list, and are given only where an element's atoms differ by 0.05 e or more.", "A Bader charge is not an oxidation state: in a salt it's usually smaller, and in an alloy it also counts how the atoms share the space.", "Our own script averages the atoms' charges, and gives any maximum of the density on a bond between two like atoms of a non-metal or metalloid to those atoms.", "Electrons between the atoms, as in an electride, count as an atom's unless the density has a maximum there.", "The values leave out spin–orbit coupling."], "values": {"mean_charges_e": {"Au": -2.09, "Zn": 0.48, "Al": 1.85}, "charges_of_unlike_sites_e": {"Au1": -1.26, "Au2": -2.92, "Al1": 1.79, "Al2": 1.91}, "mean_basin_volumes_Å3": {"Au": 28.6, "Zn": 13.2, "Al": 7.9}}, "structure": {"origin_choice": 2, "cell": {"a": 4.316, "b": 4.324, "c": 9.22}, "sites": [["Au", "2a", 0.25, 0.25, 0.0146], ["Au", "2a", 0.25, 0.25, 0.6545], ["Zn", "2b", 0.25, 0.75, 0.8132], ["Al", "2b", 0.25, 0.75, 0.1821], ["Al", "2b", 0.25, 0.75, 0.5014]], "relaxed_in": "r²SCAN", "starting_structure": "a calculated one from the Alexandria database"}, "ground_state": {"method": "r²SCAN", "program": "our DFT code", "energy_above_hull_meV_per_atom": 20, "magnetic_order": "none"}, "run_times": {"this_property": ["Our DFT code, r²SCAN single point with Bader charges (10 atoms, 512 k-points): 43 s on 4 vCPUs (AMD EPYC)."]}}